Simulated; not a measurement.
{"formula": "LaY3Se6", "space_group": "P2_1/m", "property": "Bader charges", "method": {"name": "r²SCAN+rVV10, with Bader's analysis of the density", "program": "our DFT code", "known_error": "In our tests on over 100 crystals, our DFT code's and VASP's mean charges of an element differed by 0.01 e in the median, and by about 0.3 e at most, in perchlorates, where our DFT code's match a calculation with all the electrons."}, "notes": ["Sites are numbered by element in the order of the structure's list, and are given only where an element's atoms differ by 0.05 e or more.", "A Bader charge is not an oxidation state: in a salt it's usually smaller, and in an alloy it also counts how the atoms share the space.", "Our own script averages the atoms' charges, and gives any maximum of the density on a bond between two like atoms of a non-metal or metalloid to those atoms."], "caution": "The crystal's structure or ground state is in some doubt; see the notes after the results.", "values": {"mean_charges_e": {"La": 1.85, "Y": 1.97, "Se": -1.29}, "charges_of_unlike_sites_e": {"Se1": -1.26, "Se2": -1.33, "Se3": -1.28, "Se4": -1.31, "Se5": -1.27, "Se6": -1.32}, "mean_basin_volumes_Å3": {"La": 21.6, "Y": 15.3, "Se": 33.7}}, "structure": {"cell": {"a": 11.585, "b": 4.147, "c": 11.878, "beta": 109.15}, "sites": [["La", "2e", 0.0496, 0.25, 0.196], ["Y", "2e", 0.1597, 0.25, 0.5868], ["Y", "2e", 0.4422, 0.25, 0.3339], ["Y", "2e", 0.6799, 0.25, 1], ["Se", "2e", 0.1195, 0.25, 0.9646], ["Se", "2e", 0.3917, 0.25, 0.5567], ["Se", "2e", 0.4813, 0.25, 0.1141], ["Se", "2e", 0.7342, 0.25, 0.7712], ["Se", "2e", 0.8024, 0.25, 0.2501], ["Se", "2e", 0.9163, 0.25, 0.5931]], "relaxed_in": "r²SCAN+rVV10", "starting_structure": "a calculated one from the Alexandria database"}, "ground_state": {"method": "r²SCAN+rVV10", "program": "our DFT code", "energy_above_hull_meV_per_atom": 0, "magnetic_order": "none"}, "notes_on_the_results": {"notes": ["The remaining notes are on the crystal's structure and ground state.", "At its size, the gap in r²SCAN+rVV10 is typically 20 to 40% too narrow, by our tests, and can be under half the real one."]}, "run_times": {"this_property": ["Our DFT code, r²SCAN+rVV10 single point with Bader charges (20 atoms, 84 k-points): 24 s on 16 vCPUs (AMD EPYC)."]}}